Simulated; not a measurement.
{"formula": "Ba2ZnOsO6", "space_group": "Fm-3m", "property": "plasma frequency and Fermi velocity", "method": {"name": "r²SCAN", "program": "The DFT code and BoltzTraP2 26.3.1", "known_error": "In our tests on 28 metals, its plasma frequencies missed the measured ones by 13% in the median and were mostly too high, most of all in the magnets Fe and FeSn, at 1.7 and 2.6 times the measured."}, "notes": ["BoltzTraP2 interpolated the bands from 145 irreducible k-points. The sums over the Fermi surface are at 300 K, without spin–orbit coupling. The plasma frequency is Drude's, unscreened. All electrons are taken to have one mean free path λ, which isn't calculated. Correlations that make electrons heavier are left out.", "These are the figures of the magnetic order that is given, and can change much with that order.", "The remaining notes are on the crystal's structure and ground state.", "Without a U, r²SCAN can turn an insulating oxide or halide with moments into a metal.", "The magnetic orders were compared without spin–orbit coupling, which is strong on Os, and can change which is lowest.", "r²SCAN can give a metal moments that are too large, or that the real one lacks, and can choose the wrong order."], "caution": "The crystal's structure or ground state is in some doubt; see the notes after the results.", "values": {"plasma_frequency_eV": 1.48, "rms_fermi_velocity_1e5_m_per_s": 1.41, "resistivity_times_mean_free_path_1e-16_ohm_m2": 34.1, "spin_polarisation_of_current_percent": 100}, "structure": {"cell": {"a": 8.092}, "sites": [["Ba", "8c", 0.25, 0.25, 0.25], ["Zn", "4a", 0, 0, 0], ["Os", "4b", 0.5, 0.5, 0.5], ["O", "24e", 0.2613, 0, 0]], "relaxed_in": "r²SCAN", "starting_structure": "a calculated one from the Open Quantum Materials Database"}, "ground_state": {"method": "r²SCAN", "program": "dft", "energy_above_hull_meV_per_atom": 0, "magnetic_order": "ferromagnetic"}, "notes_on_the_results": {"notes": ["The mean plasma frequency is 1.48 eV for the majority spin and 0.00 eV for the minority spin, which add in squares. In these sums the two spins have 0.55 and 0.00 states per eV and atom. With one relaxation time, the current's spin polarisation is 100%, in favour of the majority spin.", "The remaining notes are on the crystal's structure and ground state.", "The Os ions lie on a symmetry axis and, by a rough count from the net moment, may have their d level partly filled. Uniform strains that split it led to no clearly lower state, but no run started from a Jahn–Teller distortion that alternates from ion to ion. So r²SCAN could have missed a gap that needs such a distortion, or an order of the orbitals or charges."]}, "run_times": {"this_property": ["r²SCAN single point with band energies, 5 runs (10 atoms, 1,024 k-points, spin-polarised): from 8 s (bands at 29 k-points) to 22 s (bands at 320 k-points) on 16 vCPUs (AMD EPYC), summing to 74 s.", "BoltzTraP2, band interpolation and Boltzmann transport, 3 runs (10 atoms, 3 bands): from 4 s (29 irreducible k-points) to 4 s (145 irreducible k-points) on 4 vCPUs (AMD EPYC), summing to 12 s.", "Together these used 21 vCPU-minutes."]}}